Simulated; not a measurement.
{"material": "amorphous Ta₅₀Ti₅₀ oxide", "family": "optical oxide films and glasses", "design": {"base": "Ti", "second": "Ta", "second_percent": 50, "third": null, "third_percent": 0, "fourth": null, "fourth_percent": 0}, "nominal_atomic_percent": {"O": 69.23, "Ta": 15.38, "Ti": 15.38}, "method": "One cell of this glass, which learned potentials quenched from the melt and DFT then relaxed. One cell's values scatter about the glass's. Springs kept the hot anions from pairing. So fast a quench leaves more disorder than a real glass has, and the composition may really crystallise or unmix. VASP then calculated the cells in r²SCAN+rVV10 at one k-point, without spin. A cell counts as relaxed if no force is over 0.15 eV/Å. A learned potential proposes how the ions follow a strain or a field, and directions in which it slides are pinned. That can leave one cell's modulus a fifth too high. The moduli are Voigt's averages, an upper bound. Neighbours are counted within 1.32 times the cation's usual distance to its three nearest anions, and their means are over the cations. The mean bond length averages each kind of bond's median. The formation energy is from the elements' crystals and molecules, whose runs had their own cutoff and k-meshes, with no correction. The electrons' responses are plain r²SCAN's. The spectrum is of independent electrons on a finer mesh, with the empty bands raised by HSE06's shift. Tauc's line is fitted where α is 30,000 to 200,000 per cm, and no gap is given where it ends well below the cells' lowest transitions. The index is at 633 nm, from ε∞ in a finite field, with that spectrum's dispersion.", "check_against_measurements": {"summary": "Against measurements on dense films and bulk glasses of oxides and oxynitrides, this method's mean error, and its root-mean-square error in a change, were: density 1% low and 5% (45 cases); Young's modulus 18% low and 21% (29 cases); index 1% high and 3% (34 cases); dielectric constant κ 3% low and 37% (76 cases); Tauc gap 13% low and 23% (31 cases, and 1 with no value). Over amorphous materials of all sorts, they were 1% high and 2% for 50 bond lengths, and 1% high and 13% for 53 coordination numbers. No formation energy or thermal conductivity was compared.", "properties": {"density": {"bar": "met", "least_change_taken_as_resolved": "12%"}, "Young's modulus": {"bar": "missed, with an error in a change of 21% (23% among films), against a bar of 11% and 64% for predicting no change", "least_change_taken_as_resolved": "26%"}, "refractive index": {"bar": "missed, with an error in a change of 4.1% among films, against a bar of 3.5% and 19% for predicting no change", "least_change_taken_as_resolved": "7%"}, "dielectric constant κ": {"bar": "missed, with an error in a change of 37% (45% among films), against a bar of 15% and 90% for predicting no change", "least_change_taken_as_resolved": "57%"}, "Tauc gap": {"bar": "missed, with an error in a change of 23%, against a bar of 9% and 39% for predicting no change", "least_change_taken_as_resolved": "26%"}, "mean bond length": {"bar": "missed, with an error in a change of 2.7% among films, against a bar of 2% and 22% for predicting no change", "least_change_taken_as_resolved": "4%"}, "mean coordination number": {"bar": "missed, with an error in a change of 13% (15% among films), against a bar of 10% and 69% for predicting no change", "least_change_taken_as_resolved": "17%"}}}, "atoms_in_the_cell": {"O": 72, "Ta": 16, "Ti": 16}, "density_g_per_cm3": 6.168, "youngs_modulus_gpa": 120.561, "mean_coordination": 5.75, "mean_bond_length_angstrom": 1.958, "formation_energy_ev_per_atom": -3.128, "bulk_modulus_gpa": 92.337, "shear_modulus_gpa": 47.006, "failures": [], "structure_from_the_learned_potential": {"cubic_cell_side_angstrom": 10.945, "positions_angstrom": {"O": [[5.847, 3.427, 3.043], [4.696, 4.48, 10.036], [3.017, 3.871, 5.809], [6.587, 9.455, 6.197], [1.301, 5.878, 4.893], [6.535, 0.739, 4.932], [4.731, 9.64, 8.677], [4.238, 1.713, 5.457], [9.665, 3.843, 2.511], [9.897, 3.815, 10.669], [7.654, 5.049, 8.785], [1.628, 5.716, 7.312], [0.717, 8.035, 6.564], [0.196, 9.094, 1.859], [0.048, 10.687, 7.549], [7.497, 2.05, 1.828], [10.28, 1.828, 8.653], [2.324, 1.531, 8.626], [10.385, 1.828, 5.467], [4.643, 8.416, 3.124], [4.566, 5.821, 1.764], [6.036, 3.442, 5.753], [8.694, 9.547, 1.023], [2.109, 6.025, 0.108], [4.856, 9.846, 0.607], [10.815, 5.653, 9.378], [4.569, 10.896, 3.347], [6.665, 7.622, 8.074], [6.581, 7.628, 1.465], [8.985, 10.707, 5.964], [4.344, 5.412, 4.424], [7.145, 9.414, 10.099], [1.235, 7.042, 2.933], [3.211, 2.66, 3.165], [4.284, 9.905, 5.637], [6.438, 7.71, 4.464], [2.733, 8.458, 0.927], [2.331, 9.48, 3.841], [8.75, 7.219, 10.434], [9.755, 5.971, 4.024], [6.937, 10.208, 2.777], [0.317, 8.061, 10.308], [7.197, 5.584, 3.269], [7.966, 2.27, 6.882], [8.713, 8.144, 3.324], [3.059, 7.623, 5.58], [7.365, 5.607, 6.052], [4.65, 5.805, 7.304], [8.833, 7.819, 5.989], [9.683, 4.477, 6.4], [1.991, 0.707, 5.879], [10.787, 5.907, 1.174], [4.431, 2.527, 7.868], [3.622, 2.176, 0.326], [0.626, 1.569, 2.763], [2.435, 7.92, 8.831], [2.086, 3.962, 9.554], [2.544, 0.214, 1.752], [10.294, 10.471, 10.22], [6.301, 0.604, 7.908], [0.485, 3.723, 4.313], [9.237, 0.507, 3.311], [0.941, 2.061, 0.012], [7.692, 4.801, 0.672], [8.546, 9.808, 8.217], [1.372, 3.991, 1.719], [10.052, 8.092, 8.316], [2.149, 10.359, 9.914], [10.746, 9.193, 4.618], [1.042, 3.075, 7.044], [8.206, 2.884, 4.199], [4.571, 7.377, 10.254]], "Ta": [[0.216, 5.243, 3.116], [7.695, 3.938, 2.343], [9.966, 9.246, 6.638], [0.785, 7.148, 8.453], [9.587, 9.596, 2.723], [0.588, 0.764, 9.542], [4.492, 3.445, 4.287], [3.653, 2.954, 9.627], [3.519, 9.104, 9.95], [0.735, 4.31, 10.893], [1.384, 8.031, 4.654], [8.835, 5.399, 10.179], [3.295, 5.836, 6.056], [6.589, 9.652, 8.03], [1.039, 7.563, 0.968], [2.676, 2.143, 6.831]], "Ti": [[9.137, 9.057, 9.92], [8.009, 3.749, 5.833], [3.686, 9.775, 2.082], [9.713, 1.158, 6.951], [3.27, 0.004, 4.71], [6.737, 9.296, 0.953], [4.016, 5.913, 0.055], [7.424, 0.984, 3.298], [6.496, 5.983, 7.636], [6.038, 1.677, 6.489], [5.76, 9.559, 4.504], [10.278, 2.268, 3.699], [5.643, 6.835, 2.849], [2.157, 1.96, 1.72], [0.484, 4.485, 6.117], [8.129, 6.899, 4.655]]}}, "structure_relaxed_by_dft": {"cubic_cell_side_angstrom": 10.902, "positions_angstrom": {"O": [[5.832, 3.366, 3.02], [4.765, 4.451, 9.978], [3.039, 3.864, 5.808], [6.572, 9.421, 6.156], [1.328, 5.868, 4.854], [6.504, 0.764, 4.938], [4.716, 9.595, 8.61], [4.227, 1.709, 5.439], [9.655, 3.782, 2.487], [9.858, 3.768, 10.62], [7.637, 4.972, 8.727], [1.64, 5.692, 7.274], [0.726, 8.018, 6.543], [0.168, 9.08, 1.837], [0.079, 10.655, 7.571], [7.475, 2.028, 1.803], [10.227, 1.862, 8.64], [2.362, 1.542, 8.605], [10.271, 1.904, 5.495], [4.602, 8.369, 3.107], [4.514, 5.779, 1.733], [6.01, 3.45, 5.712], [8.633, 9.518, 1.015], [2.071, 6.01, 0.092], [4.819, 9.801, 0.582], [10.778, 5.609, 9.342], [4.547, 10.865, 3.318], [6.681, 7.576, 8.042], [6.546, 7.581, 1.458], [8.942, 10.697, 5.966], [4.335, 5.406, 4.383], [7.109, 9.359, 10.047], [1.222, 7.029, 2.901], [3.192, 2.62, 3.166], [4.236, 9.876, 5.62], [6.392, 7.66, 4.446], [2.703, 8.428, 0.908], [2.306, 9.47, 3.79], [8.691, 7.175, 10.381], [9.702, 5.906, 4.008], [6.913, 10.129, 2.821], [0.253, 8.06, 10.253], [7.14, 5.548, 3.252], [7.903, 2.297, 6.909], [8.68, 8.084, 3.287], [3.05, 7.632, 5.556], [7.337, 5.594, 6.034], [4.624, 5.796, 7.297], [8.806, 7.804, 5.944], [9.652, 4.506, 6.413], [1.945, 0.738, 5.816], [10.715, 5.883, 1.159], [4.486, 2.488, 7.819], [3.653, 2.18, 0.354], [0.633, 1.538, 2.769], [2.426, 7.871, 8.808], [2.166, 3.973, 9.514], [2.534, 0.213, 1.692], [10.243, 10.459, 10.2], [6.327, 0.587, 7.897], [0.517, 3.708, 4.305], [9.164, 0.529, 3.324], [0.963, 2.093, 10.894], [7.652, 4.783, 0.67], [8.536, 9.77, 8.191], [1.379, 3.995, 1.727], [9.982, 8.017, 8.266], [2.135, 10.314, 9.853], [10.692, 9.177, 4.598], [1.047, 3.071, 7.044], [8.173, 2.917, 4.194], [4.561, 7.331, 10.213]], "Ta": [[0.234, 5.219, 3.095], [7.676, 3.899, 2.334], [9.919, 9.213, 6.625], [0.778, 7.11, 8.406], [9.527, 9.577, 2.73], [0.59, 0.74, 9.477], [4.491, 3.434, 4.283], [3.711, 2.923, 9.598], [3.52, 9.063, 9.916], [0.749, 4.254, 10.827], [1.383, 8.013, 4.629], [8.801, 5.349, 10.135], [3.291, 5.837, 6.022], [6.577, 9.589, 8.011], [1.001, 7.533, 0.947], [2.673, 2.135, 6.803]], "Ti": [[9.126, 8.992, 9.896], [7.991, 3.753, 5.834], [3.64, 9.73, 2.069], [9.638, 1.18, 6.971], [3.252, 0.029, 4.673], [6.7, 9.245, 0.943], [3.985, 5.855, 0.02], [7.335, 0.981, 3.291], [6.471, 5.937, 7.619], [5.993, 1.693, 6.525], [5.734, 9.503, 4.494], [10.239, 2.263, 3.696], [5.593, 6.779, 2.835], [2.152, 1.963, 1.72], [0.485, 4.47, 6.104], [8.093, 6.86, 4.616]]}}, "run_times": ["melt and quench on the learned potential PET-MAD-S 1.6 (with VASP's single points, to correct its pressure), 6 runs (104 atoms): 6,145 to 13,523 s each on 4 vCPUs (AMD EPYC, Intel Xeon).", "r²SCAN+rVV10 relaxation in VASP, 6 runs (104 atoms): 389 to 1,307 s each on 16 vCPUs (AMD EPYC, Intel Xeon).", "r²SCAN response to a field in VASP, 4 runs (104 atoms): 1,064 to 2,520 s each on 16 vCPUs (AMD EPYC).", "r²SCAN+rVV10 force constants in VASP, 4 runs (104 atoms): 626 to 996 s each on 16 vCPUs (AMD EPYC).", "r²SCAN+rVV10 elastic constants in VASP, 5 runs (104 atoms): 950 to 1,545 s each on 16 vCPUs (AMD EPYC).", "HSE06 levels in VASP, 4 runs (104 atoms): 251 to 397 s each on 16 vCPUs (AMD EPYC).", "r²SCAN optical spectrum in VASP, 4 runs (104 atoms): 522 to 839 s each on 16 vCPUs (AMD EPYC, Intel Xeon).", "r²SCAN+rVV10 elastic constants in VASP, with no result: 1,090 s on 16 vCPUs (AMD EPYC)."]}